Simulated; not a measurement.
{"formula": "Ba2Au2In", "space_group": "C2/c", "property": "Bader charges", "method": {"name": "r²SCAN, with Bader's analysis of the density", "program": "our DFT code", "known_error": "In our tests on over 100 crystals, our DFT code's and VASP's mean charges of an element differed by 0.01 e in the median, and by about 0.3 e at most, in perchlorates, where our DFT code's match a calculation with all the electrons."}, "notes": ["A Bader charge is not an oxidation state: in a salt it's usually smaller, and in an alloy it also counts how the atoms share the space.", "Our own script averages the atoms' charges, and gives any maximum of the density on a bond between two like atoms of a non-metal or metalloid to those atoms.", "Electrons between the atoms, as in an electride, count as an atom's unless the density has a maximum there.", "The values leave out spin–orbit coupling."], "structure": {"cell": {"a": 11.301, "b": 6.335, "c": 8.859, "beta": 104.93}, "sites": [["Ba", "8f", 0.1486, 0.1473, 0.1464], ["Au", "8f", 0.1376, 0.363, 0.4939], ["In", "4e", 0, 0.641, 0.25]], "relaxed_in": "r²SCAN", "starting_structure": "a calculated one, made by putting other elements into a structure from the Materials Project or the Crystallography Open Database and relaxing it with the learned potential PET-OMat"}, "values": {"mean_charges_e": {"Ba": 1.21, "Au": -1.05, "In": -0.32}, "mean_basin_volumes_Å3": {"Ba": 28.8, "Au": 31.5, "In": 32.7}}, "ground_state": {"method": "r²SCAN", "program": "our DFT code", "energy_above_hull_meV_per_atom": 28, "magnetic_order": "none"}, "run_times": {"this_property": ["Our DFT code, r²SCAN single point with Bader charges (10 atoms, 300 k-points): 14 s on 16 vCPUs (AMD EPYC)."]}}